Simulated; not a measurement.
{"formula": "Ni3O4", "space_group": "Fd-3m", "property": "magnetic ground state among collinear orders", "method": {"name": "r²SCAN+U (U = 2.4 eV on Ni)", "program": "dft", "known_error": "On oxides and halides with a U in our tests, it told rightly whether a magnet has a net moment or is an antiferromagnet in 158 of 184, missed measured ordered moments by 0.3 μB on average, and gave an order to 10 of 11 that really have none. Its competing phases and elements may have used one too. Put on one zero, their energies agreed within 0.13 meV per atom in nine of ten, but about one magnetic run in fifty ended in another state."}, "notes": ["The moments are spins alone, and a site's is that within a sphere whose radius is about 0.4 of its atom's shortest bond.", "A label such as Ni1 counts that element's sites, in the structure's order.", "The polarisation is averaged over about 0.1 eV, and is negative since it favours the spin of the negative moments."], "caution": "Some of these results are doubtful; see the notes after them.", "values": {"magnetic_order": "ferrimagnetic", "kind_of_order_is_decided_in_this_method": true, "net_moment_μB_per_formula_unit": 0.0, "site_moments_μB": {"Ni1": 1.85, "Ni2": -1.36, "O": 0.2}, "spin_polarisation_at_fermi_level_percent": -100, "whole_band_gap_of_the_insulating_spin_eV": 3.89, "list_of_orders": [{"order": "the ground state's order (spins opposed in none of the Ni2–Ni2 pairs at 2.89 Å, all of the Ni1–Ni2 pairs at 3.39 Å and none of the Ni1–Ni1 pairs at 3.54 Å)", "energy_meV_per_magnetic_atom": -176}, {"order": "spins opposed in none of the Ni2–Ni2 pairs at 2.89 Å, half of the Ni1–Ni2 pairs at 3.39 Å and all of the Ni1–Ni1 pairs at 3.54 Å", "energy_meV_per_magnetic_atom": -80}, {"order": "spins opposed in 2/3 of the Ni2–Ni2 pairs at 2.89 Å, half of the Ni1–Ni2 pairs at 3.39 Å and none of the Ni1–Ni1 pairs at 3.54 Å", "energy_meV_per_magnetic_atom": -53}, {"order": "parallel spins", "energy_meV_per_magnetic_atom": 0}]}, "structure": {"origin_choice": 2, "cell": {"a": 8.172}, "sites": [["Ni", "8a", 0.125, 0.125, 0.125], ["Ni", "16d", 0.5, 0.5, 0.5], ["O", "32e", 0.2571, 0.2571, 0.2571]], "relaxed_in": "r²SCAN+U (U = 2.4 eV on Ni)", "starting_structure": "a guess, made by putting other elements into another crystal's structure, and relaxing or resizing it with learned potentials"}, "ground_state": {"method": "r²SCAN+U", "program": "dft", "energy_above_hull_meV_per_atom": 51}, "notes_on_the_results": {"notes": ["By their coarse meshes of k-points, the list's energies can be several meV off.", "The crystal's relaxation began in space group I4_1/amd with 14 atoms in the primitive cell, and ended within 0.03 Å of the higher symmetry of space group Fd-3m.", "Spins are parallel out to 2.89 Å, and opposed in all of the Ni1–Ni2 pairs at 3.39 Å and in none of the Ni1–Ni1 pairs at 3.54 Å.", "This is the lowest state found from 24 collinear starts. The list's distances and energies, per Ni, are from rougher runs with fewer k-points, on one structure close to the final one. With the two compared states relaxed and with the full k-points, this state lies 66 meV per Ni below parallel spins. The list leaves out further states, from −50 up.", "This order's structure is far from that of the state with which it's compared, and no relaxation from it ended with parallel spins, so their difference needn't be a coupling of the spins.", "The Ni ions lie on a symmetry axis and, by a rough count from the net moment, may have their d level partly filled, and no run started from a Jahn–Teller distortion that alternates from ion to ion. So r²SCAN+U could have missed a gap that needs such a distortion, or an order of the orbitals or charges.", "The electrons with a U may settle in several states, and this is the lowest that a search found in this cell. A run that starts from free atoms' orbitals, with high parallel spins, ends instead in another metallic state. That lies 52 meV per atom above the lowest state that a search of the orbitals finds, with both on a starting guess that a learned potential had relaxed and DFT hadn't.", "It is a half-metal, with its gap in the spin of the positive moments.", "The crystal comes out as a metal with its U, which suits insulators: a U favours moments, and an order of charges or orbitals that would open a gap can be missed."]}}